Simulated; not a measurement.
{"material": "amorphous SiO₂/largely crystalline HfO₂ with an oxide layer of 75% Be and 25% Sr", "family": "dipole layers between amorphous silica and largely crystalline hafnia", "design": {"dopant": "Be", "codopant": "Sr", "share": 25}, "added_cations_1e14_per_cm2": {"Be": 5.44, "Sr": 1.81}, "method": "Learned potentials made this structure. NEP89 quenched the two films, and PET-MAD relaxed them, and then, with every mass set to 25 u, melted the middle of the stack at 5000 K, held it at 3200 K for 4.5 ps, cooled it to 1400 K in 9 ps and then to 100 K, and relaxed it. r²SCAN at 500 eV (PAW, Γ point, dipole correction) then relaxed it for up to 12 steps, towards 0.12 eV/Å. Atoms tagged 0 stayed where the potentials put them, and those tagged 2 moved as one body. The undoped stacks' and crystalline oxides' values were calculated beforehand in the DFT code, with the same PAW files. A threshold shift is the vacuum step of a blank, which is the same stack with a layer of HfO₂, less this stack's.", "check_against_measurements": "This method missed its check: for six elements, differences between mean shifts were 0.32 V off, where 0.25 was allowed and predicting no change gives 0.44. That supports a large change's direction, and not its size. The other quantities are unchecked. No measured shift was compared for Be. Measured with Sr alone, in other stacks: the most negative of five caps of unknown dose (Kirsch et al., Applied Physics Letters, 2008), whose shifts were 0.25 to 0.6 V in size (Sivasubramani et al., VLSI Symposium 2007).", "limits": "There is no silicon channel, gate metal or fixed charge, and the layer was put at the interface by hand. The potentials have no explicit long-range electrostatics. PET-MAD's energies favour large dipoles more than r²SCAN's do, so it probably exaggerates differences between layers. The slab's free faces can set its gap. The melt's height is fixed by an assumed volume for each oxide, which the added thickness mostly repeats.", "note": "This is one small glass. Its step scatters from glass to glass by 0.6 to 1.2 V, depending on the layer, so only the mean of many is a prediction. A state's shares are as the DFT code divides it among the atoms, and another division would give other shares.", "zero_of_the_shifts": "The blank only adds HfO₂ to HfO₂, which should shift nothing, yet its vacuum step lies 0.26 ± 0.05 V from that of the stack with no layer, for an unknown cause. So the zero of these shifts is unsure by about that much, and those from the blank were mostly more negative than the measured ones.", "threshold_shift_of_all_cells_V": {"mean": -0.321, "standard_error": 0.072, "cells": 128, "mean_from_the_stack_with_no_layer": -0.056}, "r2SCAN": {"vacuum_step_hafnia_less_silica_eV": -0.467, "slab_gap_eV": 4.419, "highest_filled_state_shares": {"O": 0.95, "Si": 0.0, "Hf": 0.05, "Be": 0.0, "Sr": 0.0}, "lowest_empty_state_shares": {"O": 0.6, "Si": 0.33, "Hf": 0.05, "Be": 0.01, "Sr": 0.01}, "threshold_shift_V": -0.8, "largest_force_left_eV_per_angstrom": 0.582, "dopants": {"Be": {"effective_coordination_number": 3.39, "oxygen_bond_angstrom": 1.608, "share_of_its_oxygens_on_Si": 0.38, "share_of_its_oxygens_on_Hf": 0.69}, "Sr": {"effective_coordination_number": 4.47, "oxygen_bond_angstrom": 2.485, "share_of_its_oxygens_on_Si": 0.5, "share_of_its_oxygens_on_Hf": 0.62}}, "Si_O_Si_bridges": 43, "oxygens_on_one_Si": 10, "O_O_bonds": 0}, "structure_from_the_learned_potentials": {"cell_angstrom": [10.5, 10.5, 28.0], "elements": "O O Si O O O O O O Si Si O Si Si Si O O O Si O O O Si O O O Si Si O O Si O O O Si O Si O O Si O O O O O Si O Si O Si Si O O Si Si Si O O O O O Si O O O O Si Si O O O O Hf O O Hf Hf O O Hf O O O Hf O O O O O O O O O Hf O O O Hf Hf O O Hf O Hf O O Hf O Hf O Hf O O O Hf O Hf Hf O O O O O Hf Hf O Hf Hf Hf Hf O O O O O O Hf O O O O Hf O O Be Be O O Sr Be O O Be Be Sr O Be O O O", "tags": "0111101110000010111110111110000101101110001000100110001101101110110101012112212111112221121122221122211112222121211112222211211211111122112222221111111111111111", "positions_angstrom": [[4.499, 5.243, 8.116], [1.715, 2.48, 10.057], [4.024, 3.931, 11.836], [10.269, 5.287, 13.939], [2.918, 9.259, 12.318], [5.368, 9.921, 7.946], [8.579, 3.75, 15.277], [9.594, 0.265, 10.525], [2.258, 7.462, 10.471], [0.792, 3.009, 8.766], [7.914, 2.068, 6.492], [8.447, 5.785, 8.625], [2.76, 0.124, 5.752], [0.438, 2.083, 5.981], [8.884, 6.448, 10.123], [2.792, 8.955, 5.338], [2.062, 9.768, 14.742], [8.673, 8.125, 10.147], [0.954, 7.051, 11.349], [0.013, 6.222, 10.322], [0.189, 8.465, 11.726], [0.823, 3.657, 5.597], [3.275, 8.61, 10.904], [5.982, 1.065, 9.978], [8.447, 9.585, 12.508], [7.882, 2.254, 11.25], [1.514, 2.311, 11.699], [3.788, 9.513, 8.139], [1.086, 4.467, 8.047], [6.609, 2.054, 5.487], [2.963, 7.455, 6.169], [5.787, 5.977, 10.279], [4.731, 3.863, 5.862], [5.321, 2.882, 11.912], [5.125, 4.749, 9.486], [4.02, 1.155, 5.333], [1.288, 5.816, 14.193], [4.093, 0.662, 13.657], [4.702, 7.982, 11.283], [8.201, 5.135, 7.168], [9.337, 1.757, 5.739], [6.716, 5.608, 6.599], [10.396, 2.449, 11.927], [8.079, 3.522, 7.196], [2.84, 0.066, 7.371], [6.01, 0.874, 8.361], [6.283, 3.603, 9.541], [5.057, 2.26, 6.019], [9.622, 5.495, 6.398], [9.389, 1.895, 10.737], [6.38, 2.483, 10.714], [3.342, 8.028, 7.646], [1.396, 0.926, 5.291], [5.08, 5.308, 6.587], [2.664, 10.413, 13.405], [9.104, 5.276, 15.039], [7.493, 1.018, 7.682], [1.689, 0.946, 12.593], [4.431, 5.381, 12.459], [1.676, 6.366, 6.186], [3.824, 4.189, 10.257], [5.336, 6.55, 11.72], [9.786, 2.821, 9.453], [4.261, 6.503, 5.788], [3.463, 9.673, 9.72], [7.997, 6.319, 14.46], [0.707, 5.04, 6.535], [9.31, 9.241, 11.206], [0.707, 1.94, 7.563], [2.634, 3.303, 12.38], [5.08, 1.998, 7.632], [6.435, 7.082, 12.712], [9.019, 4.728, 21.17], [5.483, 10.242, 19.028], [9.017, 10.304, 19.131], [3.768, 2.142, 22.275], [7.268, 2.142, 22.277], [6.91, 1.309, 14.661], [5.517, 6.091, 22.65], [5.012, 1.564, 15.174], [5.427, 2.314, 18.726], [6.243, 8.59, 15.124], [9.015, 7.578, 18.942], [9.049, 9.086, 17.495], [0.264, 8.865, 20.894], [9.02, 3.286, 22.699], [3.767, 8.864, 20.891], [5.421, 7.551, 18.46], [4.615, 0.228, 16.638], [3.771, 6.142, 20.691], [7.455, 7.694, 17.012], [3.769, 2.546, 16.686], [7.262, 8.863, 20.892], [9.012, 9.977, 21.177], [7.265, 6.144, 20.691], [9.013, 0.842, 22.649], [1.793, 5.03, 18.666], [0.244, 6.518, 18.648], [5.515, 9.981, 21.18], [7.272, 3.614, 20.883], [2.017, 3.284, 22.693], [0.295, 1.264, 18.486], [9.012, 2.281, 18.858], [5.498, 3.86, 17.367], [0.272, 3.03, 17.063], [0.268, 6.145, 20.69], [5.52, 4.73, 21.168], [5.516, 0.846, 22.656], [0.264, 7.388, 22.28], [10.216, 0.249, 16.892], [3.766, 7.388, 22.28], [7.205, 5.008, 17.234], [9.012, 8.532, 22.704], [5.491, 5.096, 19.102], [8.914, 3.733, 17.46], [2.029, 7.518, 19.097], [7.24, 6.441, 18.606], [0.266, 2.141, 22.274], [2.015, 6.089, 22.646], [3.77, 3.613, 20.881], [2.016, 0.842, 22.647], [0.264, 0.894, 20.69], [9.822, 5.824, 16.456], [7.223, 1.105, 18.609], [7.262, 7.388, 22.281], [5.757, 3.452, 15.329], [2.174, 3.819, 17.007], [2.015, 9.976, 21.175], [5.666, 8.991, 16.986], [3.713, 6.5, 18.577], [0.482, 8.135, 17.309], [2.136, 2.245, 18.563], [2.001, 4.697, 15.121], [2.06, 10.183, 18.798], [3.773, 0.894, 20.692], [2.015, 8.531, 22.702], [3.808, 1.048, 18.454], [9.122, 5.042, 19.024], [7.263, 0.894, 20.693], [0.268, 3.614, 20.879], [5.513, 8.535, 22.709], [2.019, 4.728, 21.168], [9.016, 6.091, 22.648], [5.518, 3.288, 22.695], [10.479, 7.548, 15.877], [2.016, 8.725, 18.05], [3.203, 8.274, 16.915], [3.872, 5.126, 17.127], [9.562, 0.202, 14.458], [2.311, 8.44, 15.583], [1.315, 7.244, 15.047], [7.302, 2.475, 17.035], [7.649, 7.748, 15.367], [7.752, 6.356, 12.848], [6.124, 9.54, 12.942], [9.223, 8.452, 15.447], [7.242, 2.776, 15.337], [1.614, 6.267, 12.636], [8.298, 5.852, 11.501], [7.326, 10.221, 17.158]]}, "structure_after_r2SCAN": {"cell_angstrom": [10.5, 10.5, 28.0], "elements": "O O Si O O O O O O Si Si O Si Si Si O O O Si O O O Si O O O Si Si O O Si O O O Si O Si O O Si O O O O O Si O Si O Si Si O O Si Si Si O O O O O Si O O O O Si Si O O O O Hf O O Hf Hf O O Hf O O O Hf O O O O O O O O O Hf O O O Hf Hf O O Hf O Hf O O Hf O Hf O Hf O O O Hf O Hf Hf O O O O O Hf Hf O Hf Hf Hf Hf O O O O O O Hf O O O O Hf O O Be Be O O Sr Be O O Be Be Sr O Be O O O", "tags": "0111101110000010111110111110000101101110001000100110001101101110110101012112212111112221121122221122211112222121211112222211211211111122112222221111111111111111", "positions_angstrom": [[4.499, 5.243, 8.116], [1.726, 2.459, 9.99], [3.976, 3.862, 11.775], [10.179, 5.74, 13.65], [3.224, 9.182, 12.295], [5.368, 9.921, 7.946], [8.468, 4.121, 14.874], [9.572, 0.322, 10.414], [1.864, 7.893, 10.257], [0.792, 3.009, 8.766], [7.914, 2.068, 6.492], [8.447, 5.785, 8.625], [2.76, 0.124, 5.752], [0.438, 2.083, 5.981], [8.808, 6.559, 10.058], [2.792, 8.955, 5.338], [2.142, 9.942, 14.574], [8.628, 8.235, 9.964], [0.781, 7.231, 11.243], [-0.087, 6.285, 10.275], [-0.059, 8.532, 11.773], [0.823, 3.657, 5.597], [3.154, 8.63, 10.768], [6.012, 1.007, 9.993], [8.185, 9.743, 12.27], [7.895, 2.302, 11.236], [1.516, 2.237, 11.598], [3.788, 9.513, 8.139], [1.086, 4.467, 8.047], [6.609, 2.054, 5.487], [2.963, 7.455, 6.169], [5.868, 5.723, 10.337], [4.731, 3.863, 5.862], [5.322, 2.876, 11.862], [5.123, 4.629, 9.441], [4.02, 1.155, 5.333], [1.235, 6.094, 13.942], [4.069, 0.851, 13.368], [4.361, 7.596, 10.76], [8.201, 5.135, 7.168], [9.337, 1.757, 5.739], [6.716, 5.608, 6.599], [10.411, 2.402, 11.909], [8.079, 3.522, 7.196], [2.84, 0.066, 7.371], [6.01, 0.874, 8.361], [6.269, 3.472, 9.432], [5.057, 2.26, 6.019], [9.622, 5.495, 6.398], [9.386, 1.928, 10.693], [6.389, 2.454, 10.689], [3.342, 8.028, 7.646], [1.396, 0.926, 5.291], [5.08, 5.308, 6.587], [2.728, 10.452, 13.199], [9.013, 5.655, 14.75], [7.493, 1.018, 7.682], [1.735, 0.758, 12.201], [4.298, 5.317, 12.402], [1.676, 6.366, 6.186], [3.8, 4.074, 10.185], [5.146, 6.461, 11.583], [9.79, 2.886, 9.448], [4.261, 6.503, 5.788], [3.509, 9.782, 9.713], [7.893, 6.718, 14.234], [0.707, 5.04, 6.535], [9.167, 9.333, 11.09], [0.707, 1.94, 7.563], [2.608, 3.204, 12.341], [5.08, 1.998, 7.632], [6.122, 7.241, 12.543], [8.922, 5.102, 20.78], [5.411, 10.596, 18.63], [8.938, 10.682, 18.744], [3.671, 2.515, 21.885], [7.171, 2.516, 21.887], [6.835, 1.726, 14.311], [5.42, 6.464, 22.26], [4.941, 1.899, 14.827], [5.334, 2.672, 18.345], [6.21, 9.001, 14.768], [8.971, 7.943, 18.565], [8.987, 9.454, 17.147], [0.167, 9.239, 20.504], [8.923, 3.66, 22.309], [3.67, 9.238, 20.501], [5.382, 7.903, 18.116], [4.535, 0.555, 16.266], [3.674, 6.516, 20.302], [7.406, 8.081, 16.661], [3.679, 2.865, 16.324], [7.165, 9.237, 20.502], [8.915, 10.351, 20.787], [7.168, 6.518, 20.302], [8.916, 1.216, 22.26], [1.691, 5.369, 18.324], [0.157, 6.859, 18.248], [5.418, 10.354, 20.79], [7.175, 3.988, 20.494], [1.92, 3.657, 22.303], [0.179, 1.637, 18.107], [8.9, 2.656, 18.501], [5.395, 4.232, 16.994], [0.17, 3.345, 16.724], [0.171, 6.518, 20.3], [5.423, 5.104, 20.778], [5.419, 1.219, 22.266], [0.167, 7.761, 21.89], [10.114, 0.629, 16.508], [3.669, 7.762, 21.89], [7.095, 5.38, 16.841], [8.914, 8.906, 22.314], [5.404, 5.461, 18.711], [8.82, 4.102, 17.089], [1.917, 7.857, 18.74], [7.174, 6.791, 18.23], [0.169, 2.515, 21.884], [1.918, 6.462, 22.256], [3.673, 3.986, 20.492], [1.919, 1.216, 22.257], [0.166, 1.267, 20.301], [9.714, 6.006, 16.215], [7.135, 1.49, 18.228], [7.165, 7.762, 21.891], [5.629, 3.827, 14.949], [2.081, 4.123, 16.714], [1.918, 10.349, 20.785], [5.615, 9.35, 16.654], [3.638, 6.881, 18.196], [0.452, 8.547, 16.906], [2.05, 2.587, 18.216], [1.89, 4.928, 14.812], [1.991, 10.521, 18.419], [3.676, 1.267, 20.303], [1.918, 8.905, 22.313], [3.719, 1.396, 18.074], [8.994, 5.403, 18.661], [7.166, 1.268, 20.304], [0.171, 3.987, 20.49], [5.416, 8.909, 22.319], [1.922, 5.101, 20.778], [8.919, 6.464, 22.258], [5.421, 3.662, 22.305], [10.543, 8.228, 15.401], [1.922, 9.07, 17.732], [3.228, 8.515, 16.663], [3.751, 5.466, 16.773], [9.038, 0.694, 14.21], [2.376, 8.63, 15.356], [1.32, 7.53, 14.77], [7.198, 2.855, 16.651], [7.59, 8.148, 15.035], [7.529, 6.677, 12.698], [5.87, 9.668, 12.524], [9.175, 8.863, 15.066], [7.112, 3.212, 14.968], [1.659, 6.473, 12.394], [8.181, 6.108, 11.457], [7.275, 10.608, 16.767]]}, "run_times": ["melt and quench of 2 cells with the learned potential PET-MAD, 64 runs (160 atoms): 2,404 to 5,234 s each on 4 vCPUs (AMD EPYC, Intel Xeon).", "r²SCAN relaxation, 128 runs (160 atoms): 104 to 851 s each on 16 vCPUs (AMD EPYC, Intel Xeon).", "HSE06 single point, 4 runs (160 atoms): 372 to 573 s each on 16 vCPUs (AMD EPYC, Intel Xeon)."]}